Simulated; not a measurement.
{"fragment": "Rh(CH2CHCH2)3", "formula": "RhC9H15", "covered_by": "CH2CHCH2*, 5 in the cell, or 3.2 a nm²", "face": "Rh(111)", "about": "Part of a network of reactions for the thermal atomic layer deposition of Rh on itself. The slab was cut from the crystal at rev-vdW-DF2's lattice (a = 3.811 Å), and is 6.6 Å thick, with its lowest 50% of atoms held. In rev-vdW-DF2's tests of this slab with Cl, CO and an adatom, a finer k-mesh than the energies' moved an energy of adsorption by up to 0.01 eV (0.6%), a wider cell (where the site was the same) by 0.04 eV (2.1%), and more held layers by 0.06 eV (3.0%), where the percentages are of those energies' mean size. The clean slab has no moment in rev-vdW-DF2, but r²SCAN+rVV10 has a magnetic state that is 3 meV an atom lower, which isn't used.", "method": "Plane-wave PAW DFT in our DFT code. rev-vdW-DF2 made the structures and vibrations, from starts that learned potentials proposed, and r²SCAN+rVV10, optB88-vdW and RPBE are single points on those structures. optB88-vdW is close kin to rev-vdW-DF2, so their agreement shows little. RPBE has no dispersion, so it binds large fragments too weakly, to the slab and to each other. A star marks what is adsorbed. Energies are electronic, with no zero-point energy unless they say so. PET-MAD ran with D3 dispersion. The slab is Rh100, with its lowest 50 atoms held, in a cell of 1.57 nm² by 27.5 Å, with a dipole correction. Its k-mesh is 2×2 shifted for structures and 3×3 for energies, which are extrapolated from a Gaussian smearing of 0.2 eV. Each energy had a search for lower electronic states. rev-vdW-DF2's also tested for a magnet, and the other methods have spin only where it found one. In a bond or a structure the slab's atoms are marked (s) and the layer's (l), and z is from the slab's highest atom under the layer alone. Atoms count as bonded within 1.22 times the sum of their covalent radii plus 0.1 Å, and hollows of different stacking aren't told apart. Wavenumbers are with the slab held still, so by the reduced mass the stretch of a bond to one of its atoms is too low, by up to about half where that atom is much the lighter. The layer is held still too, so the stretch of a heavy atom's bond to one of its light atoms can be several times too low. The layer's copies are spectators, and whatever the equation names is added to them. Every structure has that same count, which stay whole on the slab but are arranged anew, and its energy is taken against the layer alone, as its own search arranged it, which needn't be the lowest way. What is added can squeeze the spectators into the rest of a small cell, which can cost more than on a wide face at this coverage. Only a metal atom that is added, bare or in a complex, may bond to spectators, and not if one of its ligands is their like. Any other bond to one counts as another species, and so as another step. Whether such a layer would form, or last at a process's temperature, isn't tested here.", "the_layer_alone_in_rev-vdW-DF2": {"copies_by_their_bonds": {"C to 1 Rh (×3)": 5}}, "known_errors": ["Against 9 binding energies of H, O and small molecules on Ru, Rh and Ir, derived from measurements, the mean absolute error was 0.33 eV (29% of the mean size) in rev-vdW-DF2, 0.49 (43%) in r²SCAN+rVV10, 0.33 (29%) in optB88-vdW and 0.29 (25%) in RPBE. In rev-vdW-DF2, all of them were too strong. RPBE's error is mostly that of NH₃ and two alkanes, which it binds too weakly or not at all. In rev-vdW-DF2, 7 differences between them of over 0.2 eV (0.61 on average) were 25% off, and 100% had the right sign. So rev-vdW-DF2 missed our pass mark (0.2 eV and 25%, with differences under 50% off and 85% right in sign). Trends between faces are barely tested. No measured case had a halogen, a precursor or a large ligand, or was on Mo or a compound.", "In all 26 whole reactions that were checked against tabulated enthalpies (of metal halides, carbonyls and RuO₄), all four methods put the way from the gaseous precursor to the film too far uphill, by a mean 1.6 to 1.9 eV a molecule (47% to 57% of the mean size). Their spread doesn't show this error, and how it's shared among the steps is unknown.", "That check is of clean faces. Among spectators only two values were checked, water's binding among O on Ru and CO's barrier to burning among O on Rh (with 0.44 of a layer, against the measured 0.5), and the mean absolute error was 0.18 eV (20% of the mean size) in rev-vdW-DF2, 0.33 (37%) in r²SCAN+rVV10, 0.18 (21%) in optB88-vdW and 0.27 (30%) in RPBE. These are too few for a pass.", "A lower arrangement may exist. A fragment that is no step's reactant has seldom had such a start.", "Of 161 random states and tops on covered faces, a search twice as long from another seed found one lower by over 0.1 eV for 29 (18%), by 1.12 eV at most, and only a higher one for 25. It found one for 1 of the 2 that had none.", "In 14 random cases with no spin in the narrower cells, VASP's r²SCAN+rVV10 gave the saddles' heights over their two ends within 0.008 eV of this program's on average (1.0% of their mean size), and 0.04 eV at worst."], "search": "The learned potential PET-MAD relaxed 56 starts, and then 48 changes to the lowest. The starts brought the free molecule down onto the layer or into a hole in it, or took its poses from the clean face, so a lower form may lie behind a barrier. One more had DFT's state on the clean face, held while the spectators settled. Some were set aside, as it broke up (1 start). Another learned potential relaxed the lowest again. DFT relaxed 6 of the proposed structures.", "reaction": "Rh(CH2CHCH2)3(g) → Rh(CH2CHCH2)3*", "its_energy_eV": {"covered": {"rev-vdW-DF2": -0.44, "r²SCAN+rVV10": -0.52, "optB88-vdW": -0.62, "RPBE": 0.25, "range": "0.87 eV, 190% of their mean size (0.18 eV without RPBE)", "signs": "differ, but only by RPBE's"}, "clean": {"rev-vdW-DF2": -2.86, "r²SCAN+rVV10": -3.39, "optB88-vdW": -2.84, "RPBE": -0.22}}, "rise_from_the_clean_face_eV": {"rev-vdW-DF2": 2.42, "r²SCAN+rVV10": 2.87, "optB88-vdW": 2.23, "RPBE": 0.47, "range": "2.40 eV, 120% of their mean size (0.64 eV without RPBE)", "signs": "agree"}, "in_rev-vdW-DF2": {"bonded": "it lies clear of the slab", "bonded_on_the_clean_face": "Rh to 3 Rh; C to 1 Rh (×3); C to 2 Rh; H to 1 Rh", "bonds_to_the_slab_Å": "none, and the nearest contact is 3.79 Å", "own_bonds_Å": {"Rh1–C2": 2.24, "Rh1–C5": 2.14, "C2–C5": 1.42, "Rh1–C7": 2.2, "C5–C7": 1.42, "Rh1–C10": 2.24, "Rh1–C13": 2.17, "C10–C13": 1.41, "Rh1–C15": 2.22, "C13–C15": 1.42, "Rh1–C18": 2.22, "Rh1–C21": 2.14, "C18–C21": 1.42, "Rh1–C23": 2.21, "C21–C23": 1.42}, "bader_charge_e": -0.0, "bader_charges_e": {"Rh1": 0.53, "C2": -0.12, "C5": -0.06, "C7": -0.1, "C10": -0.12, "C13": -0.05, "C15": -0.11, "C18": -0.11, "C21": -0.06, "C23": -0.11}, "work_function_eV": {"the_layer_alone": 4.11, "with_it": 4.04}, "wavenumbers_cm-1": "21 30 33 38 63 66 99 129 161 174 192 207 294 314 324 329 357 372 380 389 403 530 543 556 726 746 748 754 762 773 856 861 878 891 901 910 912 916 921 957 961 972 1001 1005 1008 1190 1192 1201 1208 1212 1216 1379 1384 1386 1457 1458 1461 1482 1485 1494 3029 3030 3035 3037 3037 3038 3038 3043 3065 3114 3116 3118 3120 3121 3126", "to_the_nearest_spectators_Å": ["H4–H(l) 2.22", "H20–H(l) 2.26", "H19–H(l) 2.57"], "structure_Å": "Rh1 0.00 0.00 6.07; C2 1.65 -0.33 4.59; H3 2.09 -1.31 4.84; H4 1.47 -0.17 3.53; C5 1.89 0.78 5.43; H6 1.80 1.79 5.01; C7 1.97 0.60 6.83; H8 2.03 1.48 7.48; H9 2.44 -0.30 7.24; C10 -1.43 -1.50 5.20; H11 -2.45 -1.19 4.98; H12 -0.87 -1.92 4.36; C13 -1.07 -1.84 6.52; H14 -1.80 -1.72 7.32; C15 0.29 -2.06 6.85; H16 0.94 -2.56 6.14; H17 0.56 -2.18 7.90; C18 -1.15 1.68 5.18; H19 -2.12 1.25 4.90; H20 -0.68 2.31 4.43; C21 -0.85 1.90 6.55; H22 -0.09 2.64 6.82; C23 -1.33 1.00 7.53; H24 -2.32 0.56 7.39; H25 -1.00 1.11 8.56; H(l) 0.17 -1.55 2.38; H(l) 0.04 1.52 2.44; H(l) -2.92 1.19 2.46"}, "notes": ["Rh(CH2CHCH2)3* is bound differently on the clean face (Rh to 3 Rh; C to 1 Rh (×3); C to 2 Rh; H to 1 Rh), so the two faces' values are of unlike states."], "doubts": ["Some of these results are doubtful; see the notes after them."], "notes_on_the_results": {"doubts": ["On PET-MAD 8 of 64 starts of Rh(CH2CHCH2)3* on the clean face broke up, so it may split as it lands. Its state is only the lowest that stayed whole."]}, "run_times": ["a search for a fragment's layers with the learned potential PET-MAD (196 atoms): 5,579 s on 16 vCPUs (Intel Xeon).", "anneals by molecular dynamics, and relaxations with a learned potential, and not DFT (140 atoms): 64 s on one shared H100.", "relaxations with a learned potential, and not DFT, 2 runs (140 to 165 atoms): 1 to 4 s each on one shared H100.", "rev-vdW-DF2 relaxation of a slab in our DFT code, 10 runs (140 to 165 atoms): 199 to 1,813 s each on 16 vCPUs (AMD EPYC, AMD EPYC 9755, Intel Xeon).", "rev-vdW-DF2 single point on a slab in our DFT code, with a search for lower electronic states, 4 runs (140 to 165 atoms): 89 to 4,077 s each on 16 vCPUs (AMD EPYC, Intel Xeon).", "a search for a fragment's poses with the learned potential PET-MAD (125 atoms): 641 s on 16 vCPUs (AMD EPYC).", "a search for a fragment's poses among spectators with the learned potential PET-MAD (165 atoms): 1,133 s on 16 vCPUs (Intel Xeon).", "a search for spectators' places around a held fragment with the learned potential PET-MAD (165 atoms): 227 s on 16 vCPUs (AMD EPYC).", "r²SCAN+rVV10 single point on a slab in our DFT code, with a search for lower electronic states, 2 runs (140 to 165 atoms): 431 to 826 s each on 16 vCPUs (AMD EPYC, Intel Xeon).", "optB88-vdW single point on a slab in our DFT code, with a search for lower electronic states, 2 runs (140 to 165 atoms): 287 to 296 s each on 16 vCPUs (Intel Xeon).", "RPBE single point on a slab in our DFT code, with a search for lower electronic states, 2 runs (140 to 165 atoms): 105 to 131 s each on 16 vCPUs (AMD EPYC).", "rev-vdW-DF2 force constants of an adsorbate by finite differences in our DFT code, 5 runs (165 atoms): 1,133 to 4,341 s each on 16 vCPUs (AMD EPYC, Intel Xeon)."]}